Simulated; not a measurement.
{"property": "core-level binding energies and their shifts (XPS)", "surface": "Pt(111), with a quarter layer of O in fcc hollows (2×2)", "species": "What this step leaves on the surface.", "step": "Dissociative adsorption, on Pt(111), with a quarter layer of O in fcc hollows (2×2): Ru(dmbd)(CO)₃ dissociates at its bond to CO", "equation": "Ru(dmbd)(CO)₃ → Ru(dmbd)(CO)₂* + CO*", "notation": "A star marks what is bound to the surface. dmbd is 2,3-dimethylbutadiene and CO is carbonyl.", "molecules": ["Ru(dmbd)(CO)₃, tricarbonyl(2,3-dimethylbutadiene)ruthenium"], "structure_from": "r²SCAN+rVV10 in our DFT code relaxed it, after a search with a learned potential. In that functional the step's energy is -3.17 eV, where a negative one is downhill. That doesn't show that the step occurs, and the product may have lower forms.", "series": ["Core levels after a step on several surfaces: Ru(dmbd)(CO)₃ dissociates at its bond to CO, changing the surface"], "slab": "The slab was cut from the bulk crystal, with 4 atomic layers. The lowest 2 are held at the bulk's places. Here its cell has 64 Pt, 7 O, Ru, 9 C and 10 H in all, on 1.07 nm², which makes 0.94 of the added species per nm².", "definition": "A binding energy is the energy that takes one electron out of that atom's core shell, with the other electrons relaxed and the nuclei held, as in the main line of an X-ray photoelectron spectrum (XPS). It counts from the Fermi level. For a shift from a gas, the clean face's work function is added. A shift is this line less the other, so that a positive one is a higher binding energy. Its initial-state part is the change in the depth of the shell's Kohn–Sham level without a hole, and its final-state part is the rest, which is negative where the hole is better screened. Satellites, multiplets and vibrations are left out.", "method": "Plane-wave PAW DFT in VASP 6.6.1, in r²SCAN, RPBE and PBEsol, all on that one structure, with a cutoff of 450 eV, real-space projectors, Gaussian smearing of 0.15 eV, a Γ-centred 3×3 mesh, and the Coulomb kernel cut off across the vacuum. The PAW files are Pt, O, Ru, C and H. Each energy is the difference of two self-consistent total energies, with and without the hole (ΔSCF). The hole is spherical and has no spin, and the rest of the core is frozen. The runs have no spin. The electron goes to the Fermi level. Our own classical correction, for a charge and its mirror image with the calculated dipole, takes out the repulsion of the hole's periodic images. Charges are Bader's, from critic2, and count the hole's own. They're only a rough guide to a shift, since a hole makes its atom's basin swell, and the border between two atoms of one element moves easily. So a species' gain of Bader electrons overstates what the hole draws from the slab, most of all where its atom is bonded to the surface. A bond here is a distance within about 0.4 Å of the sum of two covalent radii.", "scale": "The calculation gives only differences, so each functional is made to match one measured line of each element, which no shift depends on: Ru 3d5/2 at 280 eV from the Fermi level in ruthenium (as given by the X-Ray Data Booklet); C 1s at 290.84 eV in CH4 gas (as given by Wang and Chong, 2025); O 1s at 539.9 eV in H2O gas (as given by Ozaki et al., 2016); Pt 4f7/2 at 71.07 eV from the Fermi level in platinum (as given by NIST Technical Note 1289).", "known_errors": "Our lab check was on faces of metals, clean and with atoms or small molecules. r²SCAN missed 19 measured shifts of the substrate's own top atoms by 0.07 eV on average, or 20% of their mean size (RPBE by 0.06 eV and PBEsol by 0.06 eV), and by 0.1 at most, and had the right sign in 15 of the 15 of 0.2 eV or more. It missed 34 binding energies by 0.20 eV on average, or 0.05% (RPBE by 0.26 eV and PBEsol by 0.27 eV), and by 0.7 at most. In a change of those from one species or surface to another it missed by 0.29 eV, or 23% of the changes' mean size. That met our own marks. It had no case like this one, with such a species on this sort of substrate, so these values' errors may be larger. A transition metal's own line in a compound is less sure: r²SCAN missed 6 measured shifts of Ti, Cr, Fe and Co between gases by 0.45 eV on average, or 18% (HSE06 by 0.30 eV). The scale of Ru is set in a metallic crystal, and carries over to other materials less well. On such scales r²SCAN's binding energies of gases were off from measurements by -0.1 to +0.1 eV for Sn, -1.2 to -0.3 eV for Ti, -1.1 to -0.3 eV for Cr, +0.3 to +0.4 eV for Fe and +0.2 to +0.9 eV for Co (at most 0.3%), and no other element was tested. A distance between such a line and another element's has that error too, and shifts between like compounds should be surer. On the molecules by which we chose the PAW files, r²SCAN's shifts differed on average from those of all-electron PySCF, whose whole core relaxes, by 0.34 eV for Ru (5%; 3 molecules; 0.07 eV in the final-state part alone), 0.05 eV for C (1%; 10 molecules; 0.03 eV in the final-state part alone), 0.03 eV for O (2%; 8 molecules; 0.05 eV in the final-state part alone) and 0.03 eV for Pt (2%; 3 molecules; 0.05 eV in the final-state part alone). In tests on Al, Cu or Ru, a line moved by 0.02 eV on average and 0.07 at most with the holes twice as far apart, at the same coverage (6 holes, in PBEsol); by 0.01 eV on average and 0.02 at most with a finer k-mesh (6 holes, in PBEsol); by 0.04 eV on average and 0.14 at most with a cutoff of 600 eV and exact projectors (6 holes, in r²SCAN). At the top of a tall species the holes' distance moved one by 0.11 eV. No thicker slab of a metal was tested. No shift of a surface species from a free molecule was checked against measurements, and such a one also has the error of the face's vacuum level. The lines are for this coverage, and include the field of the species in the other cells. In three PBEsol tests outside metals, a quarter of the coverage moved a line by 0.14 to 0.37 eV, or 14 to 27% of the species' change to the vacuum level. A line also depends on its structure: bonds 0.02 Å shorter moved one molecule's Hf 4f by 0.22 eV.", "doubts_on_the_structure": ["The program warned of the electronic state or energy of the lowest product (unconfirmed nonmagnetic state)."], "substrate": {"about": "Its own lines are of a hole in a supercell of 64 atoms of the bulk crystal, at the slab's calculated lattice. The scales' crystals have lattices of their own, so even a pure metal's line can differ a little from the one that sets its scale.", "binding_energy_eV": {"Pt 4f7/2": {"r²SCAN": 71.06, "RPBE": 71.06, "PBEsol": 71.06}}, "clean_face's_work_function_eV": {"r²SCAN": 5.87, "RPBE": 5.56, "PBEsol": 5.85}, "work_function_with_the_species_in_r²SCAN_eV": 4.57}, "lines": [{"line": "Ru 3d5/2", "atom": "Ru1", "which_is": "Ru in C8H10O2Ru, bonded to 6 C, and to O of the surface", "atoms_like_it_with_itself": 1, "bond_lengths_ang": {"C": [2.02, 2.04, 2.16, 2.18, 2.23, 2.25], "surface O": [2.1]}, "height_over_the_clean_face's_outermost_heavy_atom_ang": 1.2, "binding_energy_eV": {"r²SCAN": 280.55, "RPBE": 280.51, "PBEsol": 280.44}, "shifts": [{"from": "free Ru(dmbd)(CO)3's Ru bonded to 7 C", "eV": {"r²SCAN": -0.99, "RPBE": -1.13, "PBEsol": -0.93}, "initial-state_part_in_r²SCAN_eV": 1.52, "final-state_part_in_r²SCAN_eV": -2.51}], "in_r²SCAN": {"bader_charge_without_and_with_the_hole_e": [0.83, 0.44], "species'_gain_of_bader_electrons_with_the_hole": 1.03, "correction_for_the_hole's_images_already_included_eV": -0.01}}, {"line": "C 1s", "atom": "C2", "which_is": "C in CO, bonded to O, and to Pt of the surface", "atoms_like_it_with_itself": 1, "bond_lengths_ang": {"O": [1.14], "surface Pt": [1.84]}, "height_over_the_clean_face's_outermost_heavy_atom_ang": 0.8, "binding_energy_eV": {"r²SCAN": 286.68, "RPBE": 286.46, "PBEsol": 286.66}, "shifts": [{"from": "free Ru(dmbd)(CO)3's C bonded to O and Ru", "eV": {"r²SCAN": -0.46, "RPBE": -0.67, "PBEsol": -0.49}, "initial-state_part_in_r²SCAN_eV": 2.05, "final-state_part_in_r²SCAN_eV": -2.51}], "in_r²SCAN": {"bader_charge_without_and_with_the_hole_e": [1.11, 0.41], "species'_gain_of_bader_electrons_with_the_hole": 1.13, "correction_for_the_hole's_images_already_included_eV": 0.0}}, {"line": "O 1s", "atom": "O3", "which_is": "O in C8H10O2Ru, bonded to C", "atoms_like_it_with_itself": 1, "bond_lengths_ang": {"C": [1.17]}, "height_over_the_clean_face's_outermost_heavy_atom_ang": 1.7, "binding_energy_eV": {"r²SCAN": 531.0, "RPBE": 531.0, "PBEsol": 531.09}, "shifts": [{"from": "free Ru(dmbd)(CO)3's O bonded to C", "eV": {"r²SCAN": -2.3, "RPBE": -2.42, "PBEsol": -2.24}, "initial-state_part_in_r²SCAN_eV": 0.21, "final-state_part_in_r²SCAN_eV": -2.51}], "in_r²SCAN": {"bader_charge_without_and_with_the_hole_e": [-1.14, -0.73], "species'_gain_of_bader_electrons_with_the_hole": 0.82, "correction_for_the_hole's_images_already_included_eV": -0.01}}, {"line": "O 1s", "atom": "O4", "which_is": "O in C8H10O2Ru, bonded to C", "atoms_like_it_with_itself": 1, "bond_lengths_ang": {"C": [1.17]}, "height_over_the_clean_face's_outermost_heavy_atom_ang": 1.7, "binding_energy_eV": {"r²SCAN": 531.39, "RPBE": 531.36, "PBEsol": 531.44}, "shifts": [{"from": "free Ru(dmbd)(CO)3's O bonded to C", "eV": {"r²SCAN": -1.9, "RPBE": -2.06, "PBEsol": -1.89}, "initial-state_part_in_r²SCAN_eV": 0.58, "final-state_part_in_r²SCAN_eV": -2.48}], "in_r²SCAN": {"bader_charge_without_and_with_the_hole_e": [-1.14, -0.73], "species'_gain_of_bader_electrons_with_the_hole": 0.84, "correction_for_the_hole's_images_already_included_eV": -0.01}}, {"line": "C 1s", "atom": "C5", "which_is": "C in C8H10O2Ru, bonded to O and Ru, and to Pt of the surface", "atoms_like_it_with_itself": 2, "bond_lengths_ang": {"O": [1.17], "Ru": [2.02], "surface Pt": [2.03]}, "height_over_the_clean_face's_outermost_heavy_atom_ang": 1.0, "binding_energy_eV": {"r²SCAN": 285.61, "RPBE": 285.53, "PBEsol": 285.72}, "shifts": [{"from": "free Ru(dmbd)(CO)3's C bonded to O and Ru", "eV": {"r²SCAN": -1.53, "RPBE": -1.6, "PBEsol": -1.43}, "initial-state_part_in_r²SCAN_eV": 1.06, "final-state_part_in_r²SCAN_eV": -2.59}], "in_r²SCAN": {"bader_charge_without_and_with_the_hole_e": [0.91, 0.21], "species'_gain_of_bader_electrons_with_the_hole": 1.0, "range_of_the_like_atoms'_initial-state_shifts_from_this_one_eV": [0.0, 0.35], "correction_for_the_hole's_images_already_included_eV": 0.0}}, {"line": "C 1s", "atom": "C6", "which_is": "C in C8H10O2Ru, bonded to 2 H, C and Ru", "atoms_like_it_with_itself": 2, "bond_lengths_ang": {"H": [1.08, 1.08], "C": [1.43], "Ru": [2.18]}, "height_over_the_clean_face's_outermost_heavy_atom_ang": 3.2, "binding_energy_eV": {"r²SCAN": 283.77, "RPBE": 283.83, "PBEsol": 283.87}, "shifts": [{"from": "free Ru(dmbd)(CO)3's C bonded to 2 H, C and Ru", "eV": {"r²SCAN": -0.19, "RPBE": -0.37, "PBEsol": -0.24}, "initial-state_part_in_r²SCAN_eV": 1.7, "final-state_part_in_r²SCAN_eV": -1.89}], "in_r²SCAN": {"bader_charge_without_and_with_the_hole_e": [-0.07, -1.16], "species'_gain_of_bader_electrons_with_the_hole": 0.83, "range_of_the_like_atoms'_initial-state_shifts_from_this_one_eV": [0.0, 0.06], "correction_for_the_hole's_images_already_included_eV": -0.05}}, {"line": "C 1s", "atom": "C7", "which_is": "C in C8H10O2Ru, bonded to 3 C and Ru", "atoms_like_it_with_itself": 2, "bond_lengths_ang": {"C": [1.43, 1.44, 1.5], "Ru": [2.16]}, "height_over_the_clean_face's_outermost_heavy_atom_ang": 3.2, "binding_energy_eV": {"r²SCAN": 284.71, "RPBE": 284.71, "PBEsol": 284.81}, "shifts": [{"from": "free Ru(dmbd)(CO)3's C bonded to 3 C and Ru", "eV": {"r²SCAN": -0.45, "RPBE": -0.62, "PBEsol": -0.48}, "initial-state_part_in_r²SCAN_eV": 1.49, "final-state_part_in_r²SCAN_eV": -1.94}], "in_r²SCAN": {"bader_charge_without_and_with_the_hole_e": [-0.12, -1.19], "species'_gain_of_bader_electrons_with_the_hole": 0.82, "range_of_the_like_atoms'_initial-state_shifts_from_this_one_eV": [0.0, 0.11], "correction_for_the_hole's_images_already_included_eV": -0.04}}, {"line": "C 1s", "atom": "C8", "which_is": "C in C8H10O2Ru, bonded to 3 H and C", "atoms_like_it_with_itself": 2, "bond_lengths_ang": {"H": [1.09, 1.09, 1.1], "C": [1.49]}, "height_over_the_clean_face's_outermost_heavy_atom_ang": 2.5, "binding_energy_eV": {"r²SCAN": 284.44, "RPBE": 284.51, "PBEsol": 284.41}, "shifts": [{"from": "free Ru(dmbd)(CO)3's C bonded to 3 H and C", "eV": {"r²SCAN": -0.61, "RPBE": -0.75, "PBEsol": -0.65}, "initial-state_part_in_r²SCAN_eV": 1.04, "final-state_part_in_r²SCAN_eV": -1.65}], "in_r²SCAN": {"bader_charge_without_and_with_the_hole_e": [0.0, -1.11], "species'_gain_of_bader_electrons_with_the_hole": 0.59, "range_of_the_like_atoms'_initial-state_shifts_from_this_one_eV": [0.0, 0.13], "correction_for_the_hole's_images_already_included_eV": -0.08}}, {"line": "O 1s", "atom": "O9", "which_is": "O in CO, bonded to C", "atoms_like_it_with_itself": 1, "bond_lengths_ang": {"C": [1.14]}, "height_over_the_clean_face's_outermost_heavy_atom_ang": 1.9, "binding_energy_eV": {"r²SCAN": 532.8, "RPBE": 532.74, "PBEsol": 532.8}, "shifts": [{"from": "free Ru(dmbd)(CO)3's O bonded to C", "eV": {"r²SCAN": -0.5, "RPBE": -0.68, "PBEsol": -0.53}, "initial-state_part_in_r²SCAN_eV": 1.68, "final-state_part_in_r²SCAN_eV": -2.18}], "in_r²SCAN": {"bader_charge_without_and_with_the_hole_e": [-1.11, -0.7], "species'_gain_of_bader_electrons_with_the_hole": 0.95, "correction_for_the_hole's_images_already_included_eV": -0.01}}, {"line": "Pt 4f7/2", "atom": "Pt10", "which_is": "surface Pt bonded to 9 Pt, and to C of the species", "atoms_like_it_with_itself": 2, "bond_lengths_ang": {"Pt": "2.77 to 2.92", "species C": [2.03]}, "height_over_the_clean_face's_outermost_heavy_atom_ang": -1.0, "binding_energy_eV": {"r²SCAN": 71.41, "RPBE": 71.36, "PBEsol": 71.33}, "shifts": [{"from": "the substrate's own line", "eV": {"r²SCAN": 0.35, "RPBE": 0.29, "PBEsol": 0.26}, "initial-state_part_in_r²SCAN_eV": -0.13, "final-state_part_in_r²SCAN_eV": 0.48}], "in_r²SCAN": {"bader_charge_without_and_with_the_hole_e": [0.0, 0.08], "range_of_the_like_atoms'_initial-state_shifts_from_this_one_eV": [0.0, 0.39], "correction_for_the_hole's_images_already_included_eV": 0.0}}, {"line": "Pt 4f7/2", "atom": "Pt11", "which_is": "surface Pt bonded to 9 Pt, and to C of the species", "atoms_like_it_with_itself": 1, "bond_lengths_ang": {"Pt": "2.78 to 2.87", "species C": [1.84]}, "height_over_the_clean_face's_outermost_heavy_atom_ang": -1.1, "binding_energy_eV": {"r²SCAN": 72.32, "RPBE": 72.22, "PBEsol": 72.17}, "shifts": [{"from": "the substrate's own line", "eV": {"r²SCAN": 1.26, "RPBE": 1.16, "PBEsol": 1.11}, "initial-state_part_in_r²SCAN_eV": 0.88, "final-state_part_in_r²SCAN_eV": 0.38}], "in_r²SCAN": {"bader_charge_without_and_with_the_hole_e": [0.1, 0.12], "correction_for_the_hole's_images_already_included_eV": 0.0}}, {"line": "O 1s", "atom": "O12", "which_is": "surface O bonded to 2 Pt, and to Ru of the species", "atoms_like_it_with_itself": 1, "bond_lengths_ang": {"Pt": [2.02, 2.03], "species Ru": [2.1]}, "height_over_the_clean_face's_outermost_heavy_atom_ang": 0.3, "binding_energy_eV": {"r²SCAN": 529.58, "RPBE": 529.7, "PBEsol": 529.94}, "in_r²SCAN": {"bader_charge_without_and_with_the_hole_e": [-0.78, -0.64], "correction_for_the_hole's_images_already_included_eV": 0.0}}], "agreement_of_the_functionals": {"shifts_whose_sign_they_agree_on": 11, "shifts_whose_sign_they_disagree_on": 0, "their_mean_span": "0.17 eV, or 18% of the shifts' mean size"}, "clean_face's_top_atoms'_binding_energies_in_r²SCAN_eV": ["O bonded to 3 Pt, 0.0 Å deep: 530.16", "Pt bonded to O and 9 Pt, 1.1 Å deep: 71.41", "Pt bonded to 9 Pt, 1.3 Å deep: 70.64", "Pt bonded to 12 Pt, 3.5 Å deep: 70.99"], "structure": {"about": "In Å, with z along the outward normal. The atoms with lines are numbered, and the rest of the species and the slab's nearest atoms follow.", "cell_ang": [[11.102, 0.0, 0.0], [-5.551, 9.615, 0.0], [0.0, 0.0, 23.0]], "atoms": ["Ru1 0.00 0.00 0.00", "C2 4.35 3.74 -0.42", "O3 2.38 -1.82 0.48", "O4 -2.20 -2.03 0.50", "C5 1.59 -1.24 -0.16", "C6 0.01 -0.76 2.04", "C7 -0.62 0.52 2.01", "C8 -0.30 2.99 1.37", "O9 4.36 3.75 0.73", "Pt10 1.54 -1.08 -2.19", "Pt11 4.34 3.70 -2.26", "O12 -1.21 1.50 -0.82", "C 1.51 1.26 1.11", "C 0.21 1.60 1.54", "C -2.06 0.72 2.37", "H 2.05 2.00 0.53", "H 2.13 0.53 1.61", "H 0.28 3.53 0.62", "H -1.35 3.03 1.09", "H -0.18 3.51 2.32", "H -2.58 1.38 1.67", "H -2.12 1.19 3.36", "H -2.58 -0.23 2.42", "H -0.62 -1.62 2.24", "H 1.03 -0.87 2.36", "C -1.49 -1.38 -0.16", "Pt -1.26 -1.16 -2.14", "Pt -2.61 1.34 -2.26", "Pt 0.16 1.44 -2.31", "Pt 2.90 1.32 -2.34", "Pt 5.70 6.12 -2.36", "Pt 2.99 -3.45 -2.33", "Pt 1.54 3.71 -2.35", "Pt 7.14 3.66 -2.34", "Pt 4.33 -1.12 -2.32", "Pt 5.80 1.30 -2.31", "Pt 2.94 6.13 -2.39", "O 1.52 5.34 -1.15", "Pt 4.34 2.13 -4.62", "Pt 4.32 -5.81 -2.49", "Pt 5.71 4.50 -4.64", "Pt 0.16 -0.30 -4.58", "Pt 2.98 4.50 -4.65", "Pt 1.55 -2.66 -4.64", "Pt 2.92 -0.29 -4.64", "O 1.58 -4.31 -1.17", "O 4.34 0.51 -1.14", "Pt 7.11 -1.08 -2.43"]}, "run_times": ["the ground state of a slab in VASP, in PBEsol and then RPBE and then r²SCAN (91 atoms): 2,113 s on 16 vCPUs (Intel Xeon).", "a core hole of a slab in VASP, in PBEsol and then RPBE and then r²SCAN, 12 runs (91 atoms): 1,822 to 2,831 s each on 16 vCPUs (AMD EPYC, Intel Xeon)."]}